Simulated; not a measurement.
{"formula": "CaCu6As4", "space_group": "I4/mmm", "property": "plasma frequency and Fermi velocity", "method": {"name": "r²SCAN", "program": "The DFT code and BoltzTraP2 26.3.1", "known_error": "In our tests on 28 metals, its plasma frequencies missed the measured ones by 13% in the median and were mostly too high, most of all in the magnets Fe and FeSn, at 1.7 and 2.6 times the measured."}, "notes": ["BoltzTraP2 interpolated the bands from 741 irreducible k-points. The sums over the Fermi surface are at 300 K, without spin–orbit coupling. The plasma frequency is Drude's, unscreened. All electrons are taken to have one mean free path λ, which isn't calculated. Correlations that make electrons heavier are left out."], "values": {"plasma_frequency_eV": 4.36, "rms_fermi_velocity_1e5_m_per_s": 6.26, "resistivity_times_mean_free_path_1e-16_ohm_m2": 16.6, "lowest_plasma_frequency_eV": 3.97, "highest_plasma_frequency_eV": 4.55, "resistivity_times_mean_free_path_along_best_axis_1e-16_ohm_m2": 15.8, "resistivity_times_mean_free_path_along_worst_axis_1e-16_ohm_m2": 18.8}, "structure": {"cell": {"a": 4.078, "c": 21.478}, "sites": [["Ca", "2a", 0, 0, 0], ["Cu", "4d", 0, 0.5, 0.25], ["Cu", "8g", 0, 0.5, 0.1205], ["As", "4e", 0, 0, 0.1863], ["As", "4e", 0, 0, 0.441]], "relaxed_in": "r²SCAN", "starting_structure": "a calculated one from the Alexandria database"}, "ground_state": {"method": "r²SCAN", "program": "dft", "energy_above_hull_meV_per_atom": 17, "magnetic_order": "none"}, "notes_on_the_results": {"notes": ["The plasma frequency is 4.55 eV in the ab plane and 3.97 along c, with a root mean square of 4.36. On their own k-mesh, these sums have 0.30 states per eV and atom at the Fermi level.", "The resistivity times λ is 15.8 × 10⁻¹⁶ Ω m² in the ab plane and 18.8 along c, with a harmonic mean of 16.6."]}, "run_times": {"this_property": ["r²SCAN single point with band energies (11 atoms, 256 k-points, bands at 60 k-points): 16 s on 4 vCPUs (AMD EPYC).", "r²SCAN single point with band energies, 6 runs (11 atoms, 256 k-points): from 11 s (bands at 119 k-points) to 36 s (bands at 741 k-points) on 16 vCPUs, summing to 2.2 min.", "BoltzTraP2, band interpolation and Boltzmann transport, 4 runs (11 atoms, 6 bands): from 6 s (60 irreducible k-points) to 11 s (741 irreducible k-points) on 4 vCPUs (AMD EPYC), summing to 31 s.", "Together these used 38 vCPU-minutes."]}}